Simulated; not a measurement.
{"formula": "AgTeS2", "space_group": "Pmn2_1", "property": "phonon spectrum", "method": {"name": "harmonic phonons by finite displacements in r²SCAN+rVV10", "program": "Our DFT code for the forces and phonopy 4.13 for the interpolation, with our own scripts for the force constants and sums", "known_error": "In our tests of r²SCAN, 11 of 136 crystals with a measured structure had an imaginary mode, and in 7 crystals whose lowest mode was at 20i to 73i cm⁻¹, VASP's lay within 9 cm⁻¹ of it."}, "notes": ["The force constants are from frozen waves at 8 distinct wavevectors, on a superlattice that is at least 7 Å across.", "The electrons are smeared by 0.15 eV, which weakens any anomaly that comes from the Fermi surface.", "The zone's boundary is listed only where a wave doubles the cell.", "In a metal an imaginary mode can depend on the functional: in our test on a compound without moments, one of about 70i cm⁻¹ in r²SCAN was a real 75 in PBEsol.", "The k-points can move a metal's low modes far: in our tests a denser mesh raised one by half in one metal, and made a large imaginary one real in another.", "The dispersion's lines are in the reciprocal axes of the conventional cell, and run from Γ up to the wave that doubles the primitive cell. A point with * is interpolated, which is least sure for the lowest branches, and can make a real mode imaginary. On a superlattice under 10 Å across, a low mode with * can be off by half or more, as one was in our test of HfVGe.", "A negative frequency is an imaginary one.", "Wavevectors q are in the reciprocal axes of the conventional cell.", "The values leave out spin–orbit coupling."], "caution": "Some of these results are doubtful; see the notes after them.", "values": {"has_imaginary_modes": true, "most_imaginary_frequency_cm-1": -77, "most_imaginary_at": "q = (1/2, 0, 1/2)", "highest_frequency_cm-1": 386, "optical_frequencies_at_gamma_cm-1": [30, 45, 48, 53, 64, 75, 83, 103, 103, 107, 112, 146, 156, 188, 199, 224, 250, 331, 334, 371, 386], "frequencies_at_zone_boundary_cm-1": {"q = (1/2, 0, 1/2)": [-77, -77, 18, 18, 43, 43, 63, 63, 83, 83, 92, 92, 131, 131, 182, 182, 223, 223, 239, 239, 326, 326, 369, 369], "q = (1/2, 0, 0)": [-76, -76, 21, 21, 42, 42, 62, 62, 84, 84, 93, 93, 130, 130, 185, 185, 221, 221, 239, 239, 328, 328, 369, 369], "q = (1/2, 1/2, 0)": [-73, -73, 16, 16, 55, 55, 66, 66, 86, 86, 92, 92, 132, 132, 188, 188, 223, 223, 238, 238, 329, 329, 370, 370], "q = (1/2, 1/2, 1/2)": [-73, -73, 24, 24, 54, 54, 65, 65, 84, 84, 91, 91, 133, 133, 189, 189, 218, 218, 242, 242, 331, 331, 371, 371], "q = (0, 1/2, 0)": [16, 25, 40, 43, 45, 56, 62, 65, 74, 88, 91, 104, 107, 113, 145, 156, 196, 198, 230, 249, 337, 346, 373, 384], "q = (0, 1/2, 1/2)": [27, 27, 38, 38, 47, 47, 64, 64, 78, 78, 105, 105, 108, 108, 152, 152, 199, 199, 238, 238, 338, 338, 379, 379], "q = (0, 0, 1/2)": [27, 27, 39, 39, 48, 48, 53, 53, 83, 83, 98, 98, 107, 107, 152, 152, 196, 196, 240, 240, 334, 334, 379, 379]}, "dispersion_cm-1": {"(ζ, 0, 0)": {"ζ = 0": [0, 0, 0, 30, 45, 48, 53, 64, 75, 83, 103, 103, 107, 112, 146, 156, 188, 199, 224, 250, 331, 334, 371, 386], "ζ = 1/8*": [-18, 9, 12, 28, 43, 44, 48, 62, 75, 82, 99, 105, 109, 116, 159, 168, 187, 198, 225, 249, 330, 333, 370, 383], "ζ = 1/4*": [-48, -40, 13, 22, 39, 45, 52, 61, 79, 81, 95, 102, 119, 121, 185, 187, 190, 198, 228, 247, 328, 332, 369, 378], "ζ = 3/8*": [-69, -68, 17, 24, 39, 45, 59, 62, 81, 87, 90, 99, 127, 127, 184, 189, 211, 215, 234, 243, 327, 330, 368, 372], "ζ = 1/2": [-76, -76, 21, 21, 42, 42, 62, 62, 84, 84, 93, 93, 130, 130, 185, 185, 221, 221, 239, 239, 328, 328, 369, 369]}, "(0, ζ, 0)": {"ζ = 0": [0, 0, 0, 30, 45, 48, 53, 64, 75, 83, 103, 103, 107, 112, 146, 156, 188, 199, 224, 250, 331, 334, 371, 386], "ζ = 1/8*": [5, 9, 23, 29, 45, 49, 54, 64, 74, 84, 102, 103, 107, 112, 146, 156, 189, 200, 225, 250, 332, 336, 371, 386], "ζ = 1/4*": [10, 21, 28, 41, 44, 52, 55, 66, 72, 84, 99, 103, 107, 113, 145, 156, 191, 200, 226, 250, 334, 340, 372, 385], "ζ = 3/8*": [15, 26, 32, 43, 48, 55, 57, 66, 72, 85, 95, 104, 107, 113, 145, 156, 194, 199, 229, 250, 336, 345, 373, 385], "ζ = 1/2": [16, 25, 40, 43, 45, 56, 62, 65, 74, 88, 91, 104, 107, 113, 145, 156, 196, 198, 230, 249, 337, 346, 373, 384]}, "(0, 0, ζ)": {"ζ = 0": [0, 0, 0, 30, 45, 48, 53, 64, 75, 83, 103, 103, 107, 112, 146, 156, 188, 199, 224, 250, 331, 334, 371, 386], "ζ = 1/8*": [10, 13, 17, 29, 45, 48, 53, 62, 77, 82, 102, 103, 107, 112, 146, 156, 189, 199, 225, 249, 331, 334, 372, 385], "ζ = 1/4*": [18, 24, 29, 32, 46, 48, 52, 58, 81, 82, 99, 104, 105, 110, 148, 155, 191, 198, 229, 248, 332, 334, 373, 384], "ζ = 3/8*": [24, 29, 33, 40, 46, 49, 50, 56, 80, 85, 96, 102, 105, 108, 150, 153, 193, 197, 234, 244, 334, 334, 376, 382], "ζ = 1/2": [27, 27, 39, 39, 48, 48, 53, 53, 83, 83, 98, 98, 107, 107, 152, 152, 196, 196, 240, 240, 334, 334, 379, 379]}}, "density_of_states": {"bin_width_cm-1": 20, "percent_of_modes": [3, 8, 11, 8, 12, 6, 4, 2, 2, 9, 3, 5, 4, 0, 0, 0, 8, 0, 7, 1], "percent_imaginary": 5.8}, "mean_frequency_cm-1": null, "zero_point_energy_meV_per_atom": null, "vibrational_entropy_J_per_K_mol_atoms": null, "isochoric_heat_capacity_J_per_K_mol_atoms": null}, "structure": {"cell": {"a": 3.591, "b": 7.467, "c": 7.155}, "sites": [["Ag", "2a", 0, 0.1851, 0], ["Te", "2a", 0, 0.7181, 0.0202], ["S", "2a", 0, 0.4564, 0.1948], ["S", "2a", 0, 0.9309, 0.2674]], "relaxed_in": "r²SCAN+rVV10", "starting_structure": "a calculated one from the Alexandria database"}, "ground_state": {"method": "r²SCAN+rVV10", "program": "our DFT code", "energy_above_hull_meV_per_atom": 54, "magnetic_order": "none"}, "notes_on_the_results": {"notes": ["The imaginary modes weren't calculated again with more k-points, although too few can make one where the bands are steep.", "There are imaginary modes at 4 of the 8 wavevectors that were calculated. The lowest calculated mode is 77i cm⁻¹ at q = (1/2, 0, 1/2). It has 93% of its kinetic energy on Te, and moves the atoms mostly along a. Te moves furthest. So the crystal, as calculated, would distort at 0 K, unless zero-point motion prevents it. Heat can make such a structure stable, which harmonic phonons can't show.", "The sums over the modes don't count as values, since they need every mode to be real. With every imaginary mode, which is 5.8% of all, taken as a real one of the same size, the sums over the zone give a mean frequency of 150 cm⁻¹, a zero-point energy of 27.9 meV per atom, and at 298 K an entropy of 41.9 and a heat capacity of 23.4 J/(K·mol of atoms). The lowest gap in the spectrum runs from 133 to 145 cm⁻¹."]}, "run_times": {"this_property": ["Our DFT code, r²SCAN+rVV10 single point, 65 runs: from 11 s (8 atoms, 512 k-points) to 62 s (16 atoms, 256 k-points) on 16 vCPUs, summing to 31 min.", "phonopy, phonon spectrum and thermal properties from given force constants (8 atoms): 1 s on 4 vCPUs (Intel Xeon).", "phonopy, phonon density of states from given force constants (8 atoms): 1 s on 4 vCPUs (Intel Xeon).", "phonopy, phonon dispersion from given force constants (8 atoms): 1 s on 4 vCPUs (Intel Xeon).", "Together these used 8.4 vCPU-hours."]}}